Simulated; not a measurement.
{"formula": "V2CrPt9", "space_group": "P4/mmm", "property": "Bader charges", "method": {"name": "r²SCAN, with Bader's analysis of the density", "program": "our DFT code", "known_error": "In our tests on over 100 crystals, our DFT code's and VASP's mean charges of an element differed by 0.01 e in the median, and by about 0.3 e at most, in perchlorates, where our DFT code's match a calculation with all the electrons."}, "notes": ["A Bader charge is not an oxidation state: in a salt it's usually smaller, and in an alloy it also counts how the atoms share the space.", "Our own script averages the atoms' charges, and gives any maximum of the density on a bond between two like atoms of a non-metal or metalloid to those atoms.", "Electrons between the atoms, as in an electride, count as an atom's unless the density has a maximum there.", "The values leave out spin–orbit coupling.", "The remaining notes are on the crystal's structure and ground state.", "r²SCAN can give a metal moments that are too large, or that the real one lacks, and can choose the wrong order."], "caution": "The crystal's structure or ground state is in some doubt; see the notes after the results.", "structure": {"cell": {"a": 3.891, "c": 11.72}, "sites": [["V", "2g", 0, 0, 0.3296], ["Cr", "1a", 0, 0, 0], ["Pt", "1c", 0.5, 0.5, 0], ["Pt", "2e", 0, 0.5, 0.5], ["Pt", "2h", 0.5, 0.5, 0.3349], ["Pt", "4i", 0, 0.5, 0.1699]], "relaxed_in": "r²SCAN", "starting_structure": "a calculated one from the Alexandria database"}, "values": {"mean_charges_e": {"V": 1.42, "Cr": 1.15, "Pt": -0.44}, "mean_basin_volumes_Å3": {"V": 9.1, "Cr": 9.7, "Pt": 16.6}}, "ground_state": {"method": "r²SCAN", "program": "our DFT code", "energy_above_hull_meV_per_atom": 0, "magnetic_order": "ferromagnetic", "kind_of_order_is_decided_in_this_method": false}, "notes_on_the_results": {"notes": ["The remaining notes are on the crystal's structure and ground state.", "The magnetic order is undecided, since the lowest states are too close to rank with confidence."]}, "run_times": {"this_property": ["Our DFT code, r²SCAN single point with Bader charges (12 atoms, 648 k-points, spin-polarised): 47 s on 16 vCPUs (AMD EPYC)."]}}